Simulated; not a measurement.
{"film": "amorphous In–Ga–Zn oxide (In:Ga:Zn = 4:2:3)", "defect": "one added H", "method": "Plane-wave PAW DFT in VASP 6.6.1, with the potentials In_d, Ga_d_GW, Zn, O and H, at 450 eV, in a periodic amorphous cell of about 72 metal atoms, made self-consistent at the one k-point (¼, ¼, ¼). Each run begins with a rough one in PBEsol, which in a charged cell gives a BRMIX warning, as it starts from neutral atoms. Every run is a single point at a structure that r²SCAN relaxed in our DFT code, in a cell that a learned potential had quenched. A defect's structure is a minimum from a search about one site. It needn't be the lowest there, nor its charge the stable one. The cell has one defect for about 100 O, and a uniform background cancels any charge. Its O are matched to the perfect film's by the least movement, which also names any vacant site, and a distance from the defect is from the nearest of that site and its H. r²SCAN and LAK are meta-GGAs, and HSE06 is a screened hybrid. A quadrupole coupling, as NMR sees it, is C_Q = eQV_zz/h, where V_zz is the largest principal value in size of the electric field gradient at the nucleus, with the atoms at rest and no spin. η is that tensor's asymmetry, from 0 to 1, and near 1 the sign of C_Q means little. Q is 2.85783 for ²H, −25.58 for ¹⁷O, 772 for ¹¹⁵In, 107 for ⁷¹Ga and 122 for ⁶⁷Zn, in mb (Pyykkö, Mol. Phys. 116, 1328, 2018), the last good to 8%. The cores are frozen, so their polarisation is left out. The atoms described are any H, any hydroxyl's O, the nearest metal to any H on metal and, where electrons are trapped, the nearby metal or pair of metals whose spheres gain most s electrons in r²SCAN. Beside an H, those must also match the metals that hold the electrons in our DFT code. If that leaves no O or no metal, the most changed one is added, which is that within 4 Å whose 1s level the defect moves most, up or down. In, Ga and Zn count as bonded to O within 2.65, 2.35 and 2.5 Å, and to H within 2.45, 2.2 and 2.25, and H to O within 1.3.", "film's_making": "The film is modelled by 6 cubic, periodic and stoichiometric cells of 168 atoms, with no surface and no hydrogen of their own. A learned potential cooled each from a melt, at 10 K/ps from 1,900 to 700 K, at no pressure. 2 more of this film's cells were dropped for beginning to crystallise. r²SCAN relaxed the cells to zero pressure, though a cube keeps a shear stress of about 1 GPa, and aged them: it put a vacancy (neutral, and +2) or a proton at each O, or a hydride beside each metal atom, relaxed, undid that and relaxed again, and kept any form that was over 0.04 eV lower with no O–O or metal–metal bond. A wider search can still find lower ones. A sputtered or ALD film isn't made so, and its structure may differ.", "known_errors": "Against PySCF's r²SCAN with all electrons in 11 small molecules, the gradients at In, Ga and Zn were on average 10 to 12% too small with the usual potentials, and 2 to 4% with semicore ones, which free the next s and p shells. With either they were about 4% too small at O, and 3% too large at H. In four cells of amorphous InGaZnO₄, semicore potentials raised In's by 10%, Ga's by 9% and Zn's by 4%. No value here is corrected for that. In five defects' cells with the usual potentials, a cutoff of 600 eV or four k-points moved an element's in r²SCAN by under 1% on average. No larger cell was tried, and no second code has repeated a film.", "lab_check": "Against seven measured couplings of Zn, Ga and O in crystalline oxides and hydroxides, r²SCAN's median miss was 20%, which misses our bar of 15%, LAK's 20% and HSE06's 18%. r²SCAN's were 20 to 26% too small at three Ga, 43% at the one Zn, and up to 17% too large at three O. With semicore potentials, which we tried afterwards, its median miss was 18%. We found none at In or H, or in a film.", "series": "Quadrupole couplings: added H atoms in amorphous In–Ga–Zn oxide (In:Ga:Zn = 4:2:3)", "cell": {"name": "cell 2, site 78", "atoms_with_no_defect": "In32 Ga16 Zn24 O96", "side_Å": 12.93, "film's_density_g/cm³": 6.04}, "charge": "+1", "hydrogen_is": "a hydroxyl", "atoms_within_4_Å_of_the_defect_or_described_below,_by_their_numbers_in_this_cell,_xyz_in_Å": "H 168: 0.00 0.00 0.00; O 100: -0.76 0.57 0.39; O 144: 0.93 -1.16 -0.28; Zn 54: 0.75 -1.12 1.77; Zn 58: -0.06 1.96 1.65; In 4: -1.69 1.43 -1.33; In 11: -0.13 -1.71 -2.09; In 28: -2.49 -0.70 0.94; O 146: -0.41 0.30 -2.71; O 78: -1.97 -1.87 -0.82; O 157: 0.31 2.48 -1.47; O 92: -0.96 -2.10 1.89; O 120: 0.72 0.56 2.86; In 1: 2.84 -1.16 -1.10; O 80: 1.71 2.74 1.34; O 75: -3.38 1.06 0.04; In 8: 2.31 2.66 -0.73; O 96: 3.37 0.86 -0.98; In 20: -1.08 -3.47 0.31; O 161: 2.29 -2.20 2.03; O 163: 1.94 -1.51 -2.98; O 123: -1.62 2.92 2.13; Zn 61: 2.47 1.55 2.72", "nuclei": [{"nucleus": "²H of atom 168", "is": "a hydroxyl's H", "neighbours_(and_how_many_O_each_metal_has)": "nearest O at 1.026 and 1.51 Å; its O has Zn at 2.00 Å (4 O), In at 2.13 Å (6 O), In at 2.22 Å (6 O)", "C_Q_MHz": {"r²SCAN": 0.135, "LAK": 0.13, "HSE06": 0.135}, "η": {"r²SCAN": 0.1, "LAK": 0.11, "HSE06": 0.1}}, {"nucleus": "¹⁷O of atom 100", "is": "a hydroxyl's O", "neighbours_(and_how_many_O_each_metal_has)": "Zn at 2.00 Å (4 O), In at 2.13 Å (6 O), In at 2.22 Å (6 O); H at 1.026 Å", "from_the_defect_Å": 1.03, "in_the_perfect_film": "Zn at 1.94 Å (4 O), In at 2.09 Å (6 O), In at 2.15 Å (6 O), Zn at 2.17 Å (5 O)", "moved_from_there_Å": 0.14, "in_the_perfect_film_in_r²SCAN": {"C_Q_MHz": 3.66, "η": 0.39}, "C_Q_MHz": {"r²SCAN": -3.26, "LAK": -3.6, "HSE06": -3.23}, "η": {"r²SCAN": 0.41, "LAK": 0.35, "HSE06": 0.41}}, {"nucleus": "⁶⁷Zn of atom 54", "is": "the most changed metal within 4 Å", "neighbours": "O at 1.90, 1.97, 2.00 and 2.06 Å; nearest metal Zn at 3.18 Å", "from_the_defect_Å": 2.22, "in_the_perfect_film": "O at 1.99, 2.01, 2.05, 2.05 and 2.17 Å; nearest metal Zn at 2.91 Å", "moved_from_there_Å": 0.38, "in_the_perfect_film_in_r²SCAN": {"C_Q_MHz": 16.8, "η": 0.03}, "C_Q_MHz": {"r²SCAN": 18.6, "LAK": 18.8, "HSE06": 18.8}, "η": {"r²SCAN": 0.54, "LAK": 0.53, "HSE06": 0.56}}], "other_atoms_within_4_Å": {"columns": "the atom (and its neighbours), its distance from the defect in Å, C_Q in MHz in the perfect film in r²SCAN, the same here in r²SCAN, LAK and HSE06, and η here in r²SCAN", "rows": ["O 144 (In2Zn, was In3Zn) 1.51 4.56 4.07 3.67 4.33 0.08", "Zn 58 (4 O) 2.56 20.0 19.4 19.8 19.9 0.88", "In 4 (6 O) 2.58 199 194 193 203 0.47", "In 11 (6 O) 2.70 -206 -137 -136 -144 0.80", "In 28 (6 O) 2.75 -123 -184 -184 -195 0.70", "O 146 (In2GaZn) 2.76 -3.35 3.30 3.07 3.46 0.81", "O 78 (In4) 2.84 -2.09 -1.96 -1.85 -2.08 0.64", "O 157 (In2Ga2) 2.90 3.64 3.79 3.63 3.90 0.37", "O 92 (In2Zn2) 2.98 -2.00 -1.83 -1.66 -1.95 0.96", "O 120 (InZn3) 3.00 2.27 2.32 2.19 2.40 0.76", "In 1 (5 O) 3.25 -138 167 166 181 0.39", "O 80 (In2Zn2) 3.50 1.47 1.50 1.36 1.64 0.75", "O 75 (In3Zn) 3.54 2.67 2.16 2.09 2.20 0.69", "In 8 (5 O) 3.60 -175 -157 -156 -167 0.55", "O 96 (In2Ga) 3.62 6.43 6.01 5.57 6.31 0.40", "In 20 (5 O, was 6 O) 3.65 277 -237 -234 -250 0.98", "O 161 (GaZn2) 3.77 4.68 3.49 3.23 3.64 0.82", "O 163 (In2GaZn) 3.86 -2.66 -2.26 -2.14 -2.37 0.78", "O 123 (Zn4) 3.96 -1.76 -1.86 -1.79 -1.88 0.63", "Zn 61 (4 O) 3.99 -18.0 -18.0 -18.2 -18.6 0.89"]}, "run_times": ["r²SCAN ground state, with core levels and field gradients, in VASP, 2 runs (168 to 169 atoms): 508 to 525 s each on 16 vCPUs (Intel Xeon).", "LAK ground state, with core levels and field gradients, in VASP (169 atoms): 597 s on 16 vCPUs (Intel Xeon).", "HSE06 ground state, with core levels and field gradients, in VASP (169 atoms): 3,661 s on 16 vCPUs (AMD EPYC)."]}